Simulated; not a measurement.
{"formula": "Ag2MnF6", "space_group": "P-3", "property": "electronic permittivity and Born charges", "method": {"name": "HSE06 perturbation theory, with the ions held, on the structure from r²SCAN+U (U = 1.7 eV on Mn), in its magnetic order and averaged over that order's domains", "program": "dft", "known_error": "In our tests of HSE06 on 15 magnetic insulators, beside four in which it gave no value or didn't finish, the electronic permittivity was typically 6% from the measured one, and no crystal's mean error was much over 10%, except in two compounds of Eu, whose values were 20 and 51% too high."}, "notes": ["The indices and the reflectance, at normal incidence, hold well below the gap and above the vibrations, and the polarisability is by Clausius and Mossotti's relation. A single permittivity is a mean over directions, and the single index and the reflectance follow from the mean electronic permittivity. The principal indices are listed lowest first, and the birefringence is their spread.", "Tensors have x along a and y in the plane of a and b, and a Born tensor is that of the atom at its site's listed position, with a row for each direction of the field.", "The structure's stability wasn't tested in HSE06.", "The remaining notes are on the crystal's structure and ground state.", "In our tests on five chlorides and bromides, the gap in r²SCAN with a U was up to 1.5 eV too narrow. We have tested no fluoride, whose gap may be several eV too narrow.", "r²SCAN+U can choose the wrong magnetic order, or give one to a crystal that really has none."], "values": {"electronic_permittivity": 3.32, "refractive_index": 1.82, "principal_refractive_indices": [1.817, 1.817, 1.834], "birefringence": 0.017, "reflectance_below_the_gap": 0.085, "electronic_polarisability_Å3_per_formula_unit": 12.2, "electronic_permittivity_tensor": [[3.3, 0, 0], [0, 3.3, 0], [0, 0, 3.36]], "born_charges_e": [{"site": "Ag", "mean": 1.41, "tensor": [[1.45, 0.05, 0], [-0.05, 1.45, 0], [0, 0, 1.34]]}, {"site": "Mn", "mean": 3.99, "tensor": [[3.92, -0.15, 0], [0.15, 3.92, 0], [0, 0, 4.12]]}, {"site": "F", "mean": -1.13, "tensor": [[-0.83, 0.33, -0.29], [0.32, -1.44, 0.7], [-0.36, 0.76, -1.13]]}]}, "structure": {"cell": {"a": 5.402, "c": 4.648}, "sites": [["Ag", "2d", "1/3", "2/3", 0.3966], ["Mn", "1a", 0, 0, 0], ["F", "6g", 0.0691, 0.306, 0.7771]], "relaxed_in": "r²SCAN+U (U = 1.7 eV on Mn)", "starting_structure": "a calculated one, made by putting other elements into a structure from the Materials Project or the Crystallography Open Database and relaxing it with the learned potential PET-OMat"}, "ground_state": {"method": "r²SCAN+U", "program": "dft", "energy_above_hull_meV_per_atom": 0, "magnetic_order": "ferromagnetic", "kind_of_order_is_decided_in_this_method": false}, "notes_on_the_results": {"notes": ["The remaining notes are on the crystal's structure and ground state.", "The crystal's relaxation began in space group C2/m with 9 atoms in the primitive cell, and didn't keep that symmetry, though it ended within 0.03 Å of some that it had lacked."]}, "run_times": {"this_property": ["HSE06 single point (9 atoms, 48 k-points, spin-polarised): 20 s on 16 vCPUs (AMD EPYC).", "HSE06 DFPT permittivity and Born charges with their ground state (9 atoms, 48 k-points, further k-points of its own for the field's response, spin-polarised): 4.0 min on 16 vCPUs (AMD EPYC).", "Together these used 70 vCPU-minutes."]}}